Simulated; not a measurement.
{"formula": "La2GeMoO8", "space_group": "I-4", "property": "Seebeck coefficient against doping and temperature", "of": {"carriers": "holes"}, "method": {"name": "Boltzmann equation at a constant relaxation time, on r²SCAN's bands with spin–orbit coupling", "program": "The DFT code and BoltzTraP2 26.3.1", "known_error": "In our only tests with gaps over 1 eV in r²SCAN, on three oxides and TiCoSb, whose gaps reach 2.2 eV, it fell short of all 14 measured coefficients, typically by a third."}, "notes": ["BoltzTraP2 interpolated the bands from 140 k-points that symmetry leaves distinct, and misses further points near the edges by about 1 meV.", "Each mass is that of one parabolic band with as many holes and the same conductivity or Seebeck coefficient.", "The values without an axis are for grains of all orientations side by side.", "While one sign of carrier conducts, the coefficient depends on how the relaxation time changes with energy, and not on its length. The second set of values has scattering in proportion to the density of states, which in doped crystals missed measurements by more, nearly always falling short, and sometimes had the wrong sign.", "Doping only moves the Fermi level in the static crystal's bands, which is crude at 10²¹ per cm³. Phonon drag and polarons are left out, and whether the crystal can be so doped or so heated isn't calculated.", "The remaining notes are on the crystal's structure and ground state.", "The gap in r²SCAN is typically 20 to 30% too narrow, by our tests."], "caution": "Some of these results are doubtful; see the notes after them.", "values": {"net_doping_per_cm3": [1e+18, 1e+19, 1e+20, 1e+21], "seebeck_coefficient_microvolt_per_K": {"300 K": [782, 583, 385, 190], "600 K": [838, 639, 441, 242], "900 K": [866, 668, 470, 271]}, "seebeck_coefficient_with_scattering_by_density_of_states_microvolt_per_K": {"300 K": [742, 544, 346, 154], "600 K": [826, 628, 430, 235], "900 K": [868, 670, 472, 275]}, "seebeck_coefficient_by_axis_microvolt_per_K": {"a": {"300 K": [779, 580, 382, 187], "600 K": [836, 638, 439, 241], "900 K": [864, 666, 467, 268]}, "c": {"300 K": [788, 590, 392, 196], "600 K": [841, 643, 444, 246], "900 K": [872, 673, 475, 276]}}, "conductivity_over_relaxation_time_1e18_per_ohm_m_s": {"300 K": [0.0051, 0.05, 0.5, 4.5], "600 K": [0.0031, 0.031, 0.31, 2.9], "900 K": [0.0023, 0.023, 0.23, 2.2]}, "conductivity_over_relaxation_time_by_axis_1e18_per_ohm_m_s": {"a": {"300 K": [0.0052, 0.052, 0.52, 4.7], "600 K": [0.0032, 0.031, 0.31, 2.9], "900 K": [0.0023, 0.023, 0.23, 2.2]}, "c": {"300 K": [0.0047, 0.047, 0.47, 4.3], "600 K": [0.003, 0.03, 0.3, 2.8], "900 K": [0.0023, 0.023, 0.23, 2.2]}}, "fermi_level_below_the_valence_band_top_eV": {"300 K": [-0.19, -0.13, -0.07, 0.0], "600 K": [-0.42, -0.3, -0.18, -0.06], "900 K": [-0.67, -0.49, -0.31, -0.13]}, "conductivity_mass_in_electron_masses": {"300 K": [5.6, 5.6, 5.6, 6.2], "600 K": [9.1, 9.1, 9.1, 9.7], "900 K": [12, 12, 12, 13]}, "seebeck_mass_in_electron_masses": {"300 K": [9.3, 9.3, 9.3, 8.8], "600 K": [7.2, 7.2, 7.2, 6.9], "900 K": [6.0, 6.0, 6.0, 5.8]}, "highest_power_factor_over_relaxation_time_1e10_W_per_m_K2_s": {"300 K": 16, "600 K": 17, "900 K": 16}, "doping_at_that_power_factor_per_cm3": {"300 K": 1e+21, "600 K": 1e+21, "900 K": 1e+21}, "seebeck_coefficient_at_that_power_factor_microvolt_per_K": {"300 K": 190, "600 K": 242, "900 K": 271}, "gap_of_these_bands_eV": 2.85}, "structure": {"cell": {"a": 5.292, "c": 11.701}, "sites": [["La", "2a", 0, 0, 0], ["La", "2c", 0, 0.5, 0.25], ["Ge", "2b", 0, 0, 0.5], ["Mo", "2d", 0, 0.5, 0.75], ["O", "8g", 0.14, 0.2511, 0.8292], ["O", "8g", 0.1505, 0.7625, 0.4162]], "relaxed_in": "r²SCAN", "starting_structure": "a guess, made by putting other elements into another crystal's structure, and relaxing or resizing it with learned potentials"}, "ground_state": {"method": "r²SCAN", "program": "dft", "energy_above_hull_meV_per_atom": 0, "magnetic_order": "none"}, "notes_on_the_results": {"notes": ["The holes are so heavy that they may hop rather than move in bands, which the calculation assumes.", "The bands have a gap of 2.85 eV, against a gap of 2.85 eV without spin–orbit coupling. r²SCAN puts empty f bands too low and filled ones too high, so these results would be unreliable if the narrow f bands of La lay near a band edge, which this calculation doesn't tell.", "Within 0.3 eV of their top, the valence bands have maxima at the zone-boundary point k = (0.5, 0, 0.5) (2 valleys, in one spin–orbit branch), at the zone-boundary point k = (0.5, 0, 0.5) (4 valleys, in one spin–orbit branch), at Γ (one valley, 0.04 eV lower), at Γ (one valley, 0.07 eV lower) and further off at other points. Here k is in the reciprocal axes of the conventional cell. Valleys with a barrier of under 15 meV between them count as one. Where the coupling parts the spins, a valley that is named for a point may lie beside it.", "The highest power factor is sought among the dopings of 10¹⁷ to 10²¹ per cm³ that give the coefficient the carriers' own sign, and leave the Fermi level within 0.5 eV of the gap. At 300, 600 and 900 K it is still rising at one of those limits."]}, "run_times": {"this_property": ["r²SCAN+SOC single point with band energies, 2 runs (12 atoms, 75 k-points): 15 s (bands at 39 k-points) and 32 s (bands at 141 k-points) on 16 vCPUs (AMD EPYC).", "BoltzTraP2, band interpolation and Boltzmann transport (12 atoms, 20 bands, 140 irreducible k-points): 9 s on 4 vCPUs (Intel Xeon).", "BoltzTraP2, band interpolation and search for valleys (12 atoms, 20 bands, 140 irreducible k-points): 3 s on 4 vCPUs (Intel Xeon).", "Together these used 13 vCPU-minutes."]}}